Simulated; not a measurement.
{"formula": "La2ThRe2N6", "space_group": "I4/mmm", "property": "band gap", "method": {"name": "HSE06, without phonons or spin–orbit coupling, but for the values that name the coupling", "program": "dft", "known_error": "In our tests HSE06 closed several narrow gaps, of up to 0.3 eV, and an optical one of 0.75 eV. A zero can also be false where the real crystal has a lower symmetry."}, "notes": ["The calculation keeps the crystal's symmetry, so it could miss a gap that needs orbitals or charges to order, or atoms to pair."], "values": {"band_gap_eV": 0.0, "band_gap_with_spin_orbit_eV": 0.0}, "structure": {"cell": {"a": 3.937, "c": 19.857}, "sites": [["La", "4e", 0, 0, 0.1861], ["Th", "2a", 0, 0, 0], ["Re", "4e", 0, 0, 0.4123], ["N", "4e", 0, 0, 0.3046], ["N", "8g", 0, 0.5, 0.0839]], "relaxed_in": "r²SCAN", "starting_structure": "a calculated one, made by putting other elements into a structure from the Materials Project or the Crystallography Open Database and relaxing it with the learned potential PET-OMat"}, "ground_state": {"method": "r²SCAN", "program": "dft", "energy_above_hull_meV_per_atom": 46, "band_gap_eV": 0.0, "band_gap_with_spin_orbit_eV": 0.0, "magnetic_order": "none"}, "notes_on_the_results": {"notes": ["When HSE06 is made self-consistent with spin–orbit coupling, there is still no gap."]}, "run_times": {"this_property": ["HSE06 single point with band energies (11 atoms, 147 k-points, bands at 7 k-points): 17 s on 16 vCPUs (Intel Xeon 6975P-C).", "HSE06 single point (11 atoms, 147 k-points): 28 s on 16 vCPUs (Intel Xeon).", "r²SCAN+SOC single point with band energies (11 atoms, 243 k-points, with a search for the band edges over many further k-points): 20 s on 16 vCPUs (Intel Xeon).", "HSE06+SOC single point with band energies (11 atoms, 147 k-points, bands at 4 k-points): 5.7 min on 16 vCPUs (Intel Xeon).", "Together these used 1.8 vCPU-hours."]}}